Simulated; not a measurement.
{"title": "GeH(OH) leaving (*Si)GeH(OH)₂, on Si(111), with one H on each top Si atom", "sort": "elimination of a divalent product", "process": "chemical etching, by neutral molecules or atoms in a vacuum, with no ions, light or solvent", "equation": "(*Si)GeH(OH)₂ → *Si(OH) + GeH(OH)(g)", "notation": "A star marks an atom that is bound to the rest of the solid, a dot a dangling bond, and (g) one molecule or atom in the gas.", "surface": "Si(111), with one H on each top Si atom. In place of one H, a further Ge atom with H, OH and OH was bound to the surface.", "series": [{"series": "A surface atom hands back one end group and leaves with two (the surface: Si(111), with one H on each top Si atom; the site: 1; the atom's end groups: H(OH)₂; the atom's bonds to the solid: 1; the added atom: Ge)", "what_changes": "the group that moves", "here": "OH"}, {"series": "A surface atom hands back one end group and leaves with two (the surface: Si(111), with one H on each top Si atom; the site: 1; the atom's bonds to the solid: 1; the added atom: Ge; the group that moves: OH)", "what_changes": "the atom's end groups", "here": "H(OH)₂"}], "method": {"slab": "The slab was cut from the bulk crystal, with 3 bilayers and an H-capped back. The lowest bilayer and its H are held. For this record DFT relaxed all but the 27 held atoms of the slab's 77 (GeSi₅₄H₂₀O₂), in a periodic cell of 11.53 by 11.53 Å at 120° (1.15 nm²) that is 27.5 Å high. The cell's sides and the held atoms' places were set beforehand, with our DFT code, another plane-wave PAW code.", "dft": "Plane-wave PAW DFT in VASP 6.6.1, with a cutoff of 500 eV, a 2×2 mesh of k-points shifted from Γ by 0.5 and 0.5 of a step, Gaussian smearing of 0.01 eV and a dipole correction. Each gas is one molecule in a box, at the same cutoff. The PAW datasets are VASP's Ge_d, H_GW, O_GW_new and Si, whose projectors are applied in real space on slabs. Structures were converged on r²SCAN+rVV10's own forces, to 0.03 eV/Å unless a doubt says otherwise, by our optimiser, in which a learned potential only chooses the next point. Each energy is then a single point from a fresh start, with its total moment held at a whole number. Where a closed shell on a slab had orbitals that polarise easily, or a narrow gap, a start with opposed moments was tried too, and a triplet if that won, if the gap was narrow or, in r²SCAN+rVV10, if one atom had filled and empty levels close together. A molecule with a small gap was tried at other total moments. Other methods began from r²SCAN+rVV10's moments, and on a slab kept an open shell's total. The lowest state is given, and that search can miss a lower one. The values in HSE06-D3(BJ), rev-vdW-DF2 and RPBE are such single points on r²SCAN+rVV10's structures, and not those methods' own minima or saddles. RPBE has no dispersion term, so can put a state that dispersion binds, as it does a large adsorbed molecule, far too high. Short launches in RPBE start each run, seed its spins, and print the charges of r²SCAN+rVV10's orbitals, which they then hold still. Their energies and forces, of which VASP can warn, aren't used. HSE06's exact exchange is on VASP's coarser grid (PRECFOCK = Fast), which by an estimate puts about 1% of such cases off by 0.02 to 0.05 eV, or over 10% of a small value.", "search": "Paths were searched with the potential PET-MAD (PET-MAD-S 1.6, learned from r²SCAN without spin), with D3(BJ) added. From 2 choices of reacting atoms it relaxed 112 poses with the bonds half made, tried to climb from 16 of them to saddles, and drove the bonds from 10 other starts, and found 15 paths, repeats included. 5 of the lowest paths were then tried in DFT. The record gives the lowest, preferring those without side reactions. Each saddle has a negative curvature in DFT, and was followed down on both sides. A lower path, or another reaction altogether, may exist. Beside those counts, a second search from 40 new starts, with another learned potential, offered DFT one further path. The lowest product was also sought by a second search, from new starts.", "clusters": "A value “on a cluster” is the slab's in HSE06-D3(BJ), plus the named method's less HSE06-D3(BJ)'s on H12GeO2Si4, which is cut from each structure around the reacting atoms, with H on its 9 cut bonds. A gas is its own cluster. Those runs are PySCF's, all-electron and scalar-relativistic (X2C), with density fitting and no counterpoise correction. The functionals are in x2c-TZVPPall with added diffuse functions, and the VV10 and rVV10 terms are evaluated on densities that were converged without them. CCSD(T) is on restricted Hartree–Fock orbitals in x2c-TZVPPall, with a frozen core, and without the empty natural orbitals that MP2 and HSE06 hardly fill. MP2 adds those orbitals and the step to x2c-QZVPPall with diffuse functions, without extrapolating. Whatever the cluster leaves out, such as most of a molecule's binding by dispersion, stays the hybrid's. As a test of the cut, the change from r²SCAN+rVV10 to HSE06-D3(BJ) in the barrier differs by 0.05 eV between cluster and slab, or 4% of that value. In six steps of deposition, ωB97M-V's values on a cluster lay a mean 0.07 eV (6%) from its values on the whole slab in our DFT code, mostly binding more, and 0.19 eV (25%) for one adsorption.", "zero_point_terms": "They are harmonic, from the vibrations of 10 atoms at and around the reacting bonds, with all the others held. DFT's are from central differences of 0.03 Å, which soften the turning of an X–H, so that a free H₂'s or HF's reads up to about 200i cm⁻¹. "}, "known_errors": ["Against seven measured activation energies of eliminations from silanes, halodisilanes and germanes in the gas, r²SCAN+rVV10 with zero-point terms was off by 0.18 eV on average (8%), and missed our mark on the changes between like reactions (0.28 eV off, or about 100% of their mean size). On those molecules ωB97M-V (7%) and CCSD(T) (5%) met our marks. Taking SiF₂, SiCl₂, GeCl₂ or GeBr₂ out of a whole dimer on a perfect (100) terrace needed about twice the energy that their measured desorption temperatures imply (2.1 eV or 93% more, for an assumed prefactor of 10¹⁴ per second), which missed our mark, so a real face probably loses them by another route. These checks, and any counts of repeated searches, are from calculations in our DFT code, another code. The quickest 26 of 28 steps that were searched afresh in both codes had the same sort of outcome, though in one a search found only a part of the path. Their r²SCAN+rVV10 barriers and other energies differed by a mean 0.018 eV (under 2%), and by at most 0.05 eV but for two reaction energies (0.13 and 0.28 eV), whose searches probably found different products. The other 2 weren't compared.", "In a random 44 steps with a whole barrier, a harder search from another seed moved that by a mean 0.04 eV (3%), and lowered no highest saddle by over 0.05 eV, but in two it found only a barrier 0.3 or 0.5 eV (5 or 48%) higher. Of eight with a partial or stray path, it lowered one by 1.05 eV (75% of those barriers' mean). Of 11 with no barrier, it gave a saddle in one. ", "Energies are electronic ones, extrapolated to no smearing, with no zero-point, thermal or entropy terms and no spin–orbit coupling. They hold for this slab and coverage, and the slab's size wasn't varied for this case."], "reacting_bonds": {"mechanism_searched": "The reacting Ge atom hands OH to the Si atom below it, and leaves.", "site_and_mechanism": "directly", "bonds_to_form": ["Si46–O74"], "bonds_to_break": ["Ge72–O74", "Ge72–Si46"]}, "outcome": "One saddle was found on the path. After that the new bonds are made, but what leaves had to be dragged off, and fell back when it was let go, so the path's end is no minimum. The step's largest rise is from the surface before the step to the products apart.", "values": [{"quantity": "barrier", "definition": "The energy of the saddle less that of the surface before the step.", "eV": {"r²SCAN+rVV10": 1.15, "CCSD(T) on a cluster": 1.33, "HSE06-D3(BJ)": 1.26, "rev-vdW-DF2": 1.01, "RPBE": 1.15, "ωB97M-V on a cluster": 1.22}, "agreement": "The slab's 3 methods with dispersion span 0.25 eV, or 22% of r²SCAN+rVV10's value.", "zero_point_term_to_add_eV": {"r²SCAN+rVV10": -0.03}}, {"quantity": "largest rise", "definition": "Each method's own largest rise from one state to a later one, between the reactants and the products, among the states that it calculated. In r²SCAN+rVV10 it's from the surface before the step to the products apart.", "eV": {"r²SCAN+rVV10": 1.19, "CCSD(T) on a cluster": 1.33, "HSE06-D3(BJ)": 1.31, "rev-vdW-DF2": 1.01, "RPBE": 1.15, "ωB97M-V on a cluster": 1.22}, "agreement": "The slab's 3 methods with dispersion span 0.30 eV, or 25% of r²SCAN+rVV10's value.", "zero_point_term_to_add_eV": {"r²SCAN+rVV10": -0.07}}, {"quantity": "reaction energy", "definition": "The energy of the products apart less that of the surface before the step. It's negative where the step releases energy. The surface after was relaxed from this path's end, and may not be in its lowest form.", "eV": {"r²SCAN+rVV10": 1.19, "CCSD(T) on a cluster": 1.16, "HSE06-D3(BJ)": 1.31, "rev-vdW-DF2": 0.96, "RPBE": 0.5, "ωB97M-V on a cluster": 1.05}, "agreement": "The slab's 3 methods with dispersion agree on the sign, and span 0.35 eV, or 29% of r²SCAN+rVV10's value. RPBE, without dispersion, has the same sign as r²SCAN+rVV10.", "zero_point_term_to_add_eV": {"r²SCAN+rVV10": -0.07}}], "rate_constants": {"about": "log₁₀ of rates in s⁻¹ over one saddle at one site, by harmonic transition-state theory. Each takes its method's energies, and r²SCAN+rVV10's quantum vibrations of the atoms that the zero-point terms cover, with those under 50 cm⁻¹ raised to that. The spread is that of the methods with dispersion. It isn't the whole error, since tunnelling, other paths, anharmonic motion and the other atoms' entropy are left out. None is given where a barrier is too low for the theory, or from a molecule that the method binds by under 3kT. They haven't been checked against measurements, and aren't rates of growth or etching.", "tables": [{"of": "From the surface before the step over the saddle.", "rates": [{"celsius": 25, "log10_per_second": {"r²SCAN+rVV10": -6.6, "CCSD(T) on a cluster": -9.6, "HSE06-D3(BJ)": -8.4, "rev-vdW-DF2": -4.2, "RPBE": -6.5, "ωB97M-V on a cluster": -7.7}, "spread_in_decades": 5.4}, {"celsius": 250, "log10_per_second": {"r²SCAN+rVV10": 1.6, "CCSD(T) on a cluster": -0.1, "HSE06-D3(BJ)": 0.6, "rev-vdW-DF2": 3.0, "RPBE": 1.7, "ωB97M-V on a cluster": 1.0}, "spread_in_decades": 3.1}, {"celsius": 600, "log10_per_second": {"r²SCAN+rVV10": 6.0, "CCSD(T) on a cluster": 5.0, "HSE06-D3(BJ)": 5.4, "rev-vdW-DF2": 6.8, "RPBE": 6.0, "ωB97M-V on a cluster": 5.6}, "spread_in_decades": 1.8}]}]}, "notes": ["Where two minima follow each other on the path, the saddle between them wasn't located. They can differ in conformation or in bonding.", "A separate search over sites and conformers found no product of this equation alone that lies more than 0.05 eV below this path's."], "states": {"about": "All of these are r²SCAN+rVV10's, unless a key names another method. An atom's number is its place in the cell, and a bonded neighbour is any atom within about 1.3 times the sum of the covalent radii, which at a saddle can be a mere contact. Energies count from the surface before the step, with any arriving gas far away. An imaginary wavenumber is from DFT's curvature along a direction that the optimiser's model gave, so its size is roughly a lower limit. Stiff vibrations are the harmonic ones above 1300 cm⁻¹, of the atoms around the reacting bonds alone. A slab's gap and edges are those of the whole thin slab at its k-points, surface states and underside included, so they aren't the material's own. Those points omit Γ, so they can overstate even the slab's gap, and serve only to compare states. Where a molecule has no bound empty level, its LUMO is a state of its box. The dipole is the whole cell's, and is positive where its positive end is on top. Bader's charges are left out where their basins were doubtful, and on a slab with covalent bonds between like atoms, where their signs can mislead. Hirshfeld's are on another scale, and are usually several times smaller. ", "in_order": [{"state": "the surface before the step", "is": "a minimum", "energy_eV": 0.0, "lengths_Å": {"Si46–O74": 3.28, "Ge72–O74": 1.79, "Ge72–Si46": 2.38}, "stiff_vibrations_per_cm": [2105, 3748, 3796], "bonded_neighbours_Å": {"Si46": "Si45 2.34, Si37 2.35, Si43 2.35, Ge72 2.38", "Ge72": "H73 1.53, O76 1.79, O74 1.79, Si46 2.38", "O74": "H75 0.96, Ge72 1.79"}, "hirshfeld_charges_e": {"Si46": 0.01, "Ge72": 0.38, "O74": -0.31}, "gap_eV": {"r²SCAN+rVV10": 1.43, "HSE06-D3(BJ)": 1.85}, "band_edges_from_the_vacuum_eV": {"r²SCAN+rVV10": {"highest_filled": -5.11, "lowest_empty": -3.68}, "HSE06-D3(BJ)": {"highest_filled": -5.38, "lowest_empty": -3.52}}, "dipole_e_Å": -0.03}, {"state": "the path's start", "is": "a minimum", "energy_eV": 0.0, "lengths_Å": {"Si46–O74": 3.29, "Ge72–O74": 1.79, "Ge72–Si46": 2.38}}, {"state": "the saddle", "is": "a saddle", "energy_eV": 1.15, "lengths_Å": {"Si46–O74": 2.04, "Ge72–O74": 1.95, "Ge72–Si46": 2.45}, "angles_deg": {"Ge72–O74–Si46": 75, "Ge72–Si46–O74": 51}, "stiff_vibrations_per_cm": [2046, 3685, 3761], "bonded_neighbours_Å": {"Si46": "O74 2.04, Si37 2.34, Si43 2.38, Si45 2.38, Ge72 2.45", "Ge72": "H73 1.54, O76 1.79, O74 1.95, Si46 2.45", "O74": "H75 0.97, Ge72 1.95, Si46 2.04"}, "hirshfeld_charges_e": {"Si46": 0.07, "Ge72": 0.35, "O74": -0.24}, "gap_eV": {"r²SCAN+rVV10": 1.41, "HSE06-D3(BJ)": 1.83}, "dipole_e_Å": -0.08}, {"state": "intermediate 1", "is": "a minimum", "energy_eV": 0.57, "lengths_Å": {"Si46–O74": 1.7, "Ge72–O74": 2.24, "Ge72–Si46": 3.47}}, {"state": "the path's end", "is": "no minimum, but the point to which the atoms were dragged", "energy_eV": 1.01, "lengths_Å": {"Si46–O74": 1.67, "Ge72–O74": 3.61, "Ge72–Si46": 5.15}}, {"state": "the surface after the step", "is": "a minimum", "lengths_Å": {"Si46–O74": 1.66}, "stiff_vibrations_per_cm": [3807], "bonded_neighbours_Å": {"Si46": "O74 1.66, Si37 2.34, Si45 2.35, Si43 2.35", "O74": "H75 0.96, Si46 1.66"}, "hirshfeld_charges_e": {"Si46": 0.16, "O74": -0.29}, "gap_eV": {"r²SCAN+rVV10": 1.42, "HSE06-D3(BJ)": 1.84}, "band_edges_from_the_vacuum_eV": {"r²SCAN+rVV10": {"highest_filled": -4.98, "lowest_empty": -3.56}, "HSE06-D3(BJ)": {"highest_filled": -5.23, "lowest_empty": -3.39}}, "dipole_e_Å": 0.04}, {"state": "the leaving gas", "is": "a molecule of GeH₂O", "stiff_vibrations_per_cm": [1875, 3791], "bonded_neighbours_Å": {"Ge72": "H73 1.59, O76 1.79"}, "hirshfeld_charges_e": {"Ge72": 0.29}, "homo_lumo_gap_eV": {"r²SCAN+rVV10": 2.97, "HSE06-D3(BJ)": 3.74}}]}, "structures": {"about": "Positions in Å of the reacting groups and the atoms that hold them, with the vacuum along +z. The minima and saddles are r²SCAN+rVV10's. The slab is periodic in its plane, so two bonded atoms may be printed a cell apart.", "the path's start": "Si37 5.77 5.56 13.77; Si43 1.92 5.55 13.77; Si45 3.84 2.20 13.75; Si46 3.85 4.43 14.50; Ge72 3.84 4.40 16.88; H73 4.95 3.67 17.64; O74 3.85 6.14 17.31; H75 3.81 6.26 18.27; O76 2.36 3.65 17.55; H77 1.56 3.99 17.13", "the saddle": "Si37 5.79 5.56 13.78; Si43 1.94 5.55 13.78; Si45 3.85 2.29 13.73; Si46 3.89 4.50 14.63; Ge72 4.41 3.90 16.95; H73 5.41 4.28 18.06; O74 3.74 5.63 16.33; H75 2.86 5.89 16.66; O76 3.05 3.25 17.91; H77 2.44 2.74 17.37", "the surface after the step": "Si37 5.77 5.55 13.77; Si43 1.93 5.55 13.75; Si45 3.85 2.23 13.76; Si46 3.86 4.44 14.54; O74 3.95 4.50 16.20; H75 3.22 4.10 16.69"}, "run_times": ["relaxations with the learned potential PET-MAD and D3(BJ) (77 atoms): 90 s on 8 vCPUs (AMD EPYC).", "search for the step's paths with the learned potential PET-MAD and D3(BJ) (77 atoms): 1,101 s on 16 vCPUs (AMD EPYC).", "starts for a second search with the learned potential PET-MAD and D3(BJ) (77 atoms): 173 s on 8 vCPUs (Intel Xeon).", "searches for saddles and their ends with a learned potential, and not DFT (77 atoms): 53 s on one shared H100.", "single points on a second search's paths with the learned potential PET-MAD and D3(BJ) (77 atoms): 44 s on 4 vCPUs (AMD EPYC).", "search for the lowest product with the learned potential PET-MAD and D3(BJ) (77 atoms): 196 s on 16 vCPUs (AMD EPYC).", "first guesses at the step's saddles with the learned potential PET-MAD and D3(BJ) (77 atoms): 175 s on 16 vCPUs (Intel Xeon).", "relaxations with a learned potential, and not DFT (73 atoms): 9 s on one shared H100.", "checks of the proposed structures with the learned potential PET-MAD and D3(BJ) (77 atoms): 25 s on 8 vCPUs (Intel Xeon).", "single points of a molecule or a capped cluster in HSE06-D3(BJ), ωB97M-V, r²SCAN+rVV10, in a triple-zeta basis, in PySCF, 4 runs (4 to 19 atoms): 30 to 155 s each on 8 vCPUs (AMD EPYC).", "CCSD(T) of a molecule or a capped cluster in a triple-zeta basis, with MP2 in a quadruple-zeta one, in PySCF, 2 runs (19 atoms): 573 to 594 s each on 16 vCPUs (AMD EPYC).", "CCSD(T) of a molecule or a capped cluster in a triple-zeta basis, with MP2 in a quadruple-zeta one, in PySCF, 2 runs (4 to 15 atoms): 16 to 103 s each on 8 vCPUs (AMD EPYC)."]}